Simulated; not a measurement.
{"step": "(Cp)* → cyclo[CCHCHCHCH]* + H*", "abbreviations": {"Cp": "cyclopentadienyl, C5H5"}, "face": "Mo(321)", "about": "Part of a network of reactions for the thermal atomic layer deposition of Mo on itself. The slab was cut from the crystal at rev-vdW-DF2's lattice (a = 3.149 Å), and is 8.2 Å thick, with its lowest 45% of atoms held. It has narrow (110) terraces, between close-packed steps. In rev-vdW-DF2's tests of this slab with Cl, CO and an adatom, a finer k-mesh than the energies' moved an energy of adsorption by up to 0.02 eV (0.9%), a wider cell (where the site was the same) by 0.010 eV (0.5%), and more held layers by 0.007 eV (0.4%), where the percentages are of those energies' mean size.", "method": "Plane-wave PAW DFT in our DFT code. rev-vdW-DF2 made the structures and vibrations, from starts that learned potentials proposed, and r²SCAN+rVV10, optB88-vdW and RPBE are single points on those structures. optB88-vdW is close kin to rev-vdW-DF2, so their agreement shows little, and RPBE has no dispersion, so it binds large fragments too weakly. A star marks what is adsorbed. Each fragment is alone in its cell on a clean face, where a film that grows is crowded and rough. Energies are electronic, with no zero-point energy unless they say so. The slab is Mo66, with its lowest 30 atoms held, in a cell of 1.11 nm² by 25 Å, with a dipole correction. Its k-mesh is 2×2 shifted for structures and 3×3 for energies, which are extrapolated from a Gaussian smearing of 0.2 eV. Each energy had a search for lower electronic states. rev-vdW-DF2's also tested for a magnet, and the other methods have spin only where it found one. Wavenumbers are with the slab held still, so by the reduced mass the stretch of a bond to one of its atoms is too low, by up to about half where that atom is much the lighter. Reactants and products are each at their lowest found, and apart, from runs that aren't among those timed here. Atoms count as bonded within 1.22 times the sum of their covalent radii plus 0.1 Å, and hollows of different stacking aren't told apart.", "search": "The learned potential PET-MAD began 18 scans and 40 guesses with the bonds half made, and refined the lowest, which it also tried at 24 other places. Another learned potential climbed from 32 copies of the lowest tops. DFT tried 2 of the lowest paths, and a lower one may exist. Moves between sites and conformers are taken to be faster than the step. One calculator jumped between all these structures, which is the likely cause of any warning on its trajectory's energy.", "known_errors": ["Against 15 barriers of small molecules on Ru, Rh, Ir and NiAl, derived from measurements (three are those of functionals that match molecular beams, one of them RPBE), the mean absolute error was 0.41 eV (46% of the mean size) in rev-vdW-DF2, 0.50 (55%) in r²SCAN+rVV10, 0.35 (39%) in optB88-vdW and 0.16 (18%) in RPBE. On average rev-vdW-DF2 put the 7 from the gas 0.56 eV (77%) too low, the 5 splittings on the surface 0.29 eV (31%) too low and the 3 recombinations 0.28 eV (22%) too high. In rev-vdW-DF2, 29 differences between them of over 0.2 eV (0.87 on average) were 58% off, and 86% had the right sign. So rev-vdW-DF2 missed our pass mark (0.2 eV and 25%, with differences under 50% off and 85% right in sign). RPBE met it. Trends between faces are barely tested. No measured case had a halogen, a precursor or a large ligand, or was on Mo or a silicide.", "A random 162 steps were searched again on PET-MAD alone, about three times as hard and from another seed. In rev-vdW-DF2 its top was over 0.1 eV lower (about 14% of a typical barrier) in 24, and that much higher in 11. Only 10 of the lower ones were converged saddles that lead to the products, and those were at most 0.5 eV lower.", "As a test of the program alone, VASP made r²SCAN+rVV10 single points on the same structures for 1099 steps of smaller fragments without spin. Its barriers differed from our DFT code's by a mean 0.004 eV (0.6% of their mean size), and by at most 0.03."], "outcome": "The top is a saddle that was converged on DFT's forces, with a negative curvature along its mode. DFT relaxations from its two sides gave the structures before and after it. Those could stop at 0.05 eV/Å, so either may be a shelf and no true minimum.", "top_above_the_reactants_eV": {"rev-vdW-DF2": 0.66, "r²SCAN+rVV10": 0.7, "optB88-vdW": 0.69, "RPBE": 0.68, "range": "0.04 eV, 6% of their mean size (0.04 eV without RPBE)"}, "reaction_energy_eV": {"rev-vdW-DF2": -0.28, "r²SCAN+rVV10": -0.35, "optB88-vdW": -0.29, "RPBE": -0.28, "range": "0.07 eV, 23% of their mean size (0.07 eV without RPBE)", "signs": "agree"}, "rates": {"about": "By transition-state theory, at kT/h over the highest in free energy of the top and the two sides, with no tunnelling, diffusion or count of equivalent paths. Where two fragments meet, a constant is per site, and is to be multiplied by both coverages. The adsorbate's atoms vibrate harmonically on a rigid slab, with imaginary modes and those under 50 cm⁻¹ raised to that, which understates the entropy of what is loosely bound.", "°C": [200, 300, 400], "forward": {"rev-vdW-DF2_zero_point_change_to_the_top_eV": -0.14, "rev-vdW-DF2_prefactor_over_the_top_at_300_°C_per_s": "3.4e+12", "log10_rate_constant_per_s": {"rev-vdW-DF2": [6.9, 8.0, 8.7], "r²SCAN+rVV10": [6.6, 7.7, 8.4], "optB88-vdW": [6.7, 7.7, 8.5], "RPBE": [6.8, 7.8, 8.6], "range": [0.3, 0.3, 0.3], "range_without_RPBE": [0.3, 0.3, 0.3]}}, "backward": {"rev-vdW-DF2_zero_point_change_to_the_top_eV": -0.04, "rev-vdW-DF2_prefactor_over_the_top_at_300_°C_per_s": "8.4e+12", "log10_rate_constant_per_s": {"rev-vdW-DF2": [3.2, 5.0, 6.2], "r²SCAN+rVV10": [2.1, 4.0, 5.4], "optB88-vdW": [2.9, 4.7, 5.9], "RPBE": [3.0, 4.8, 6.1], "range": [1.1, 1.0, 0.8], "range_without_RPBE": [1.1, 1.0, 0.8]}}}, "in_rev-vdW-DF2": {"apart": {"(Cp)*": "C to 1 Mo (×4); C to 2 Mo", "cyclo[CCHCHCHCH]*": "C to 2 Mo; C to 1 Mo (×4)", "H*": "H to 2 Mo"}, "along_the_path": {"before": {"eV_against_the_top_on_the_structures_mesh": -0.66, "parting_C9–H10_Å": 1.12, "bonded": "C to 1 Mo (×4); C to 2 Mo"}, "top": {"eV_against_the_top_on_the_structures_mesh": 0.0, "parting_C9–H10_Å": 1.63, "bonded": "C to 1 Mo (×4); C to 2 Mo; H to 1 Mo"}, "after": {"eV_against_the_top_on_the_structures_mesh": -0.94, "parting_C9–H10_Å": 2.79, "bonded": "C to 1 Mo (×4); C to 2 Mo; H to 2 Mo"}}, "at_the_top": {"bonds_to_the_slab_Å": {"C1–Mo(s)": [2.33], "C3–Mo(s)": [2.4], "C5–Mo(s)": [2.39], "C7–Mo(s)": [2.31], "C9–Mo(s)": [2.15, 2.25], "H10–Mo(s)": [1.82]}, "own_bonds_Å": {"C1–C3": 1.43, "C3–C5": 1.43, "C5–C7": 1.43, "C1–C9": 1.45, "C7–C9": 1.45}, "bader_charge_e": -0.82, "bader_charges_e": {"C1": -0.13, "C3": -0.13, "C5": -0.13, "C7": -0.15, "C9": -0.37}, "work_function_eV": {"clean": 4.45, "with_it": 4.22}, "d_band_centre_of_the_bonded_atoms_when_clean_eV": -0.15, "largest_move_of_a_slab_atom_Å": 0.23, "wavenumbers_cm-1": "1071i 74 128 177 277 321 385 550 572 633 773 783 806 816 829 862 983 1010 1040 1086 1161 1268 1311 1362 1380 1570 3094 3115 3125 3132", "structure_Å": "C1 0.00 0.00 1.98; H2 0.93 0.54 1.81; C3 -1.24 0.57 2.38; H4 -1.42 1.62 2.60; C5 -2.20 -0.48 2.50; H6 -3.23 -0.37 2.83; C7 -1.56 -1.71 2.16; H8 -2.00 -2.70 2.21; C9 -0.19 -1.42 1.78; H10 0.99 -2.54 1.85; Mo(s) -1.47 -0.44 0.22; Mo(s) 0.64 -2.41 0.07"}}, "run_times": ["a search for a fragment's poses with the learned potential PET-MAD (76 atoms): 343 s on 16 vCPUs (Intel Xeon).", "a search for a step's saddles with the learned potential PET-MAD (76 atoms): 533 s on 16 vCPUs (AMD EPYC).", "rev-vdW-DF2 search for a saddle and its ends in our DFT code, with the learned potential PET-MAD choosing the steps, 2 runs (76 atoms): 806 to 1,618 s each on 16 vCPUs (AMD EPYC, Intel Xeon).", "rev-vdW-DF2 relaxation of a slab in our DFT code (66 atoms): 29 s on 16 vCPUs (AMD EPYC).", "rev-vdW-DF2 single point on a slab in our DFT code, with a search for lower electronic states, 3 runs (66 to 76 atoms): 16 to 508 s each on 16 vCPUs (AMD EPYC, Intel Xeon).", "r²SCAN+rVV10 single point on a slab in our DFT code, with a search for lower electronic states, 2 runs (66 to 76 atoms): 117 to 327 s each on 16 vCPUs (AMD EPYC, Intel Xeon).", "optB88-vdW single point on a slab in our DFT code, with a search for lower electronic states, 2 runs (66 to 76 atoms): 36 to 80 s each on 16 vCPUs (AMD EPYC, Intel Xeon).", "RPBE single point on a slab in our DFT code, with a search for lower electronic states, 2 runs (66 to 76 atoms): 34 to 74 s each on 16 vCPUs (AMD EPYC, Intel Xeon).", "searches for saddles and their ends with a learned potential, and not DFT (76 atoms): 31 s on one shared H100.", "rev-vdW-DF2 force constants of an adsorbate by finite differences in our DFT code, 2 runs (76 atoms): 450 to 653 s each on 16 vCPUs (AMD EPYC, Intel Xeon)."]}